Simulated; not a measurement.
{"formula": "Nb5WMo4", "space_group": "P4/mmm", "property": "orbital make-up of the electronic states", "method": {"name": "r²SCAN, with Löwdin's projections of the states", "program": "our DFT code", "known_error": "In our tests on 61 crystals, our DFT code and VASP agreed within 0.05 eV on a centre and 1 point on a share nine times in ten, but another choice of orbitals often changes a share by 10 to 60% of itself, and typically moves a centre by 0.1 eV, or by 0.3 for an early metal's d and 0.7 for a metal's p."}, "notes": ["Our DFT code projects the states on free atoms' orbitals, made orthogonal by Löwdin's method, and our own script averages over energy, so counts and shares are approximate.", "A shell's centre is the mean energy of the middle 80% of its filled states, over all its element's atoms, and its marks are the means around their 10% and 90% points. Its count includes its share of the bonds, so a formally empty shell has one too.", "Energies are from the Fermi level, and states are counted down to −17 eV. A shell may have gaps between its marks, so its centre is a mean and needn't be a level. Weight in a distant band can pull a mark far out, and the centre too.", "Densities of states are of both spins, and are converged to about 5%, except beside narrow peaks and in dips. Those at the Fermi level are averaged over about 0.1 eV, so beside a steep edge they take in its tail.", "The rest of the states lies in shells that aren't named, such as most elements' outer s, or in no orbital, as between the atoms. Most metals' empty p shells aren't projected on, so their neighbours' counts and shares take in part of that weight.", "These states are calculated without spin–orbit coupling, which would split W 5d."], "structure": {"cell": {"a": 3.219, "c": 16.101}, "sites": [["Nb", "1a", 0, 0, 0], ["Nb", "2g", 0, 0, 0.1997], ["Nb", "2g", 0, 0, 0.3994], ["W", "1d", 0.5, 0.5, 0.5], ["Mo", "2h", 0.5, 0.5, 0.1], ["Mo", "2h", 0.5, 0.5, 0.2998]], "relaxed_in": "r²SCAN", "starting_structure": "a calculated one from the Alexandria database"}, "values": {"filled_shells": {"Nb 4d": {"electrons_per_atom": 4.2, "centre_eV": -2.11, "lower_mark_eV": -3.9, "upper_mark_eV": -0.6}, "W 5d": {"electrons_per_atom": 4.9, "centre_eV": -2.08, "lower_mark_eV": -3.9, "upper_mark_eV": -0.5}, "Mo 4d": {"electrons_per_atom": 5.3, "centre_eV": -1.99, "lower_mark_eV": -3.7, "upper_mark_eV": -0.5}}, "states_at_the_fermi_level_per_eV_per_atom": 0.57, "mean_states_per_eV_per_atom_in_ranges_from_the_fermi_level": {"−1.5 to 0 eV": 1.24, "−0.3 to 0 eV": 0.67, "0 to 0.3 eV": 0.56, "0 to 1.5 eV": 0.46}, "shares_at_the_fermi_level_percent": {"Mo 4d": 37, "Nb 4d": 34, "W 5d": 9, "the rest": 20}, "states_at_the_fermi_level_per_eV_per_atom_of_its_element": {"Nb 4d": 0.39, "W 5d": 0.5, "Mo 4d": 0.52}}, "ground_state": {"method": "r²SCAN", "program": "our DFT code", "energy_above_hull_meV_per_atom": 9, "magnetic_order": "none"}, "notes_on_the_results": {"notes": ["Within 1.5 eV of the Fermi level the density of states, per eV and atom and averaged over about 0.1 eV, is highest (1.85) at −0.75 eV. It stays above half of that from −2.43 to −0.28 eV, which reaches beyond those 1.5 eV. Within 1.5 eV of the Fermi level it is lowest (0.32) at +1.20 eV."]}, "run_times": {"this_property": ["Our DFT code, r²SCAN single point with density of states (10 atoms, 363 k-points, 1,600-point k-mesh for the density of states): 17 s on 16 vCPUs (AMD EPYC)."]}}